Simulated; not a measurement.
{"formula": "Ba2GeO4", "space_group": "P2_1/c", "property": "point defect", "of": {"defect": "Al on Ge's site"}, "method": {"name": "HSE06 supercell at one k-point, with the atoms held where r²SCAN left them after a search in PBEsol, and corrected for its size", "program": "VASP 6.6.1, with our DFT code for the band gap and the permittivities, and pydefect 0.10.1 for the correction"}, "notes": ["Charges from +1 to −1 were calculated, in a supercell of 56 atoms whose images lie 9.7 Å apart. There, at one mean-value k-point, away from Γ, VASP relaxed eleven defect structures with PBEsol, and then, with r²SCAN, the best at each charge that the defect held. A relaxation stops, often at its first step in the second functional, once it is predicted to gain under 4 meV more in the first or 8 meV in the second, and that gain is counted. One that runs out of steps may have up to 50 meV left. The size correction (after Kumagai and Oba) uses a static permittivity of 13 to 21 by axis.", "Each charge's spin was chosen at a k-point that splits degenerate levels, and in PBEsol unless another came close there, so a higher one may be the true one. Only the nearest neighbours are listed, so longer bonds may be left out.", "The remaining notes are on the crystal's structure and ground state.", "The gap in r²SCAN is typically 20 to 30% too narrow, by our tests."], "caution": "Some of these results are doubtful; see the notes after them.", "structure": {"cell": {"a": 6.01, "b": 7.61, "c": 11.832, "beta": 118.13}, "sites": [["Ba", "4e", 0.0355, -0.0012, 0.3028], ["Ba", "4e", 0.3192, 0.658, 0.5793], ["Ge", "4e", 0.336, 0.2209, 0.5805], ["O", "4e", 0.1459, 0.1805, 0.1399], ["O", "4e", 0.231, 0.1826, 0.9269], ["O", "4e", 0.299, 0.5074, 0.073], ["O", "4e", 0.3457, 0.7222, 0.3249]], "relaxed_in": "r²SCAN", "starting_structure": "a calculated one from the Alexandria database"}, "values": {"host_band_gap_eV": 5.83, "stable_charges": null, "transition_levels": [{"charges": "+1/0", "above_valence_band_eV": null, "below_conduction_band_eV": null}, {"charges": "0/-1", "above_valence_band_eV": 1.31, "below_conduction_band_eV": 4.51}]}, "ground_state": {"method": "r²SCAN", "program": "our DFT code", "energy_above_hull_meV_per_atom": 0, "magnetic_order": "none"}, "notes_on_the_results": {"notes": ["VASP then ran HSE06 on three of the defect's structures and on the perfect cell, with the atoms held. Those are the states that were stable in r²SCAN or might become so, and the hybrid hasn't tested any other charge. The valence-band top is the perfect cell's highest level, moved by r²SCAN's step from its k-point to the true top, and the gap of 5.8 eV is HSE06's by our DFT code.", "The study in r²SCAN has these doubts. At a charge of +1, but for the move of the valence-band top to HSE06's, holes are bound hardly more deeply than in the perfect crystal, if at all, and may lie on the host. So that charge isn't counted. Whether a charge more positive than 0 is stable isn't known, since that turns on an energy that this method can't give. The hybrid ran only on its structures, so a level beside a charge of +1 isn't settled here either.", "As the Fermi level rises through the gap, the defect's charge seems to go from +1 to 0, then −1. (+1/0) isn't settled, and came out 0.67 eV above the valence-band top and 5.16 eV below the conduction-band bottom. (0/−1) lies 1.31 eV above the valence-band top and 4.51 eV below the conduction-band bottom.", "Counting from the valence-band top, the study from r²SCAN's energies, in the same gap, has (+1/0) at 0.83 eV; (0/−1) at 1.40 eV. Not all of that study's levels are settled.", "At a charge of −1, it has 4 O at 1.75 to 1.78 Å, where Ge had 4 O at 1.75 to 1.78 Å. At a charge of 0, with one unpaired electron and 67% of the atoms' spin on one O, it has 4 O at 1.74 to 1.78 Å, where Ge had 4 O at 1.75 to 1.78 Å. At a charge of +1, with two unpaired electrons and 78% of the atoms' spin on three O, it has 4 O at 1.71 to 1.77 Å, where Ge had 4 O at 1.75 to 1.78 Å.", "HSE06 often makes so wide a gap too narrow, by a few tenths of an eV or, in the widest, by over 2 eV, so levels may lie further from one edge or both than is given, and one just inside the true gap may be missed."], "on_the_method": {"known_error": "Only two deep acceptors' levels were checked, which were 0.06 and 0.13 eV deeper than measured."}}, "run_times": {"this_property": ["Our DFT code, r²SCAN single point (28 atoms, 24 k-points): 15 s on 4 vCPUs (AMD EPYC).", "Our DFT code, HSE06 single point with band energies (28 atoms, 12 k-points, bands at 1 k-point): 2.2 min on 16 vCPUs (AMD EPYC).", "Our DFT code, r²SCAN single point with band energies (28 atoms, 40 k-points, bands at 4 k-points): 11 s on 16 vCPUs (AMD EPYC).", "Our DFT code, r²SCAN DFPT Γ-point phonons, permittivity and Born charges with their ground state (28 atoms, 24 k-points, further k-points of its own for the field's response): 2.0 min on 16 vCPUs (AMD EPYC).", "pydefect, finite-size charge corrections, 12 runs: 2 s each on 4 vCPUs, summing to 24 s.", "Its runs, timed or not, include those on the perfect crystal, and the semilocal search for the defect's structures."]}}